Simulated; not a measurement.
{"step": "MoH(EtCp)* → MoH* + (EtCp)*", "abbreviations": {"EtCp": "ethylcyclopentadienyl, C7H9"}, "face": "Mo(110)", "about": "Part of a network of reactions for the thermal atomic layer deposition of Mo on itself. The slab was cut from the crystal at rev-vdW-DF2's lattice (a = 3.149 Å), and is 6.7 Å thick, with its lowest 50% of atoms held. In rev-vdW-DF2's tests of this slab with Cl, CO and an adatom, a finer k-mesh than the energies' moved an energy of adsorption by up to 0.03 eV (1.5%), a wider cell (where the site was the same) by 0.02 eV (0.8%), and more held layers by 0.02 eV (0.9%), where the percentages are of those energies' mean size. ", "method": "Plane-wave PAW DFT in our DFT code. rev-vdW-DF2 made the structures and vibrations, from starts that learned potentials proposed, and r²SCAN+rVV10, optB88-vdW and RPBE are single points on those structures. optB88-vdW is close kin to rev-vdW-DF2, so their agreement shows little, and RPBE has no dispersion, so it binds large fragments too weakly. A star marks what is adsorbed. Each fragment is alone in its cell on a clean face, where a film that grows is crowded and rough. Energies are electronic, with no zero-point energy unless they say so. The slab is Mo64, with its lowest 32 atoms held, in a cell of 1.12 nm² by 25 Å, with a dipole correction. Its k-mesh is 2×2 shifted for structures and 3×3 for energies, which are extrapolated from a Gaussian smearing of 0.2 eV. Each energy had a search for lower electronic states. rev-vdW-DF2's also tested for a magnet, and the other methods have spin only where it found one. Wavenumbers are with the slab held still, so by the reduced mass the stretch of a bond to one of its atoms is too low, by up to about half where that atom is much the lighter. Reactants and products are each at their lowest found, and apart, from runs that aren't among those timed here. Atoms count as bonded within 1.22 times the sum of their covalent radii plus 0.1 Å, and hollows of different stacking aren't told apart.", "search": "The learned potential PET-MAD began 32 scans, and refined the lowest, which it also tried at 24 other places. Another learned potential climbed from 32 copies of the lowest tops. DFT tried 4 of the lowest paths, and a lower one may exist. Moves between sites and conformers are taken to be faster than the step. One calculator jumped between all these structures, which is the likely cause of any warning on its trajectory's energy.", "known_errors": ["Against 15 barriers of small molecules on Ru, Rh, Ir and NiAl, derived from measurements (three are those of functionals that match molecular beams, one of them RPBE), the mean absolute error was 0.41 eV (46% of the mean size) in rev-vdW-DF2, 0.50 (55%) in r²SCAN+rVV10, 0.35 (39%) in optB88-vdW and 0.16 (18%) in RPBE. On average rev-vdW-DF2 put the 7 from the gas 0.56 eV (77%) too low, the 5 splittings on the surface 0.29 eV (31%) too low and the 3 recombinations 0.28 eV (22%) too high. In rev-vdW-DF2, 29 differences between them of over 0.2 eV (0.87 on average) were 58% off, and 86% had the right sign. So rev-vdW-DF2 missed our pass mark (0.2 eV and 25%, with differences under 50% off and 85% right in sign). RPBE met it. Trends between faces are barely tested. No measured case had a halogen, a precursor or a large ligand, or was on Mo or a silicide.", "In all 26 whole reactions that were checked against tabulated enthalpies (of metal halides, carbonyls and RuO₄), all four methods put the way from the gaseous precursor to the film too far uphill, by a mean 1.6 to 1.9 eV a molecule (47% to 57% of the mean size). Their spread doesn't show this error, and how it's shared among the steps is unknown.", "A random 162 steps were searched again on PET-MAD alone, about three times as hard and from another seed. In rev-vdW-DF2 its top was over 0.1 eV lower (about 14% of a typical barrier) in 24, and that much higher in 11. Only 10 of the lower ones were converged saddles that lead to the products, and those were at most 0.5 eV lower.", "As a test of the program alone, VASP made r²SCAN+rVV10 single points on the same structures for 1099 steps of smaller fragments without spin. Its barriers differed from our DFT code's by a mean 0.004 eV (0.6% of their mean size), and by at most 0.03."], "outcome": "The top is a saddle that was converged on DFT's forces, with a negative curvature along its mode. DFT relaxations from its two sides gave the structures before and after it. Those could stop at 0.05 eV/Å, so either may be a shelf and no true minimum.", "top_above_the_reactants_eV": {"rev-vdW-DF2": 0.47, "r²SCAN+rVV10": 0.49, "optB88-vdW": 0.42, "RPBE": 0.26, "range": "0.23 eV, 56% of their mean size (0.07 eV without RPBE)"}, "reaction_energy_eV": {"rev-vdW-DF2": 0.21, "r²SCAN+rVV10": 0.23, "optB88-vdW": 0.16, "RPBE": -0.11, "range": "0.34 eV, 192% of their mean size (0.07 eV without RPBE)", "signs": "differ, but only by RPBE's"}, "rates": {"about": "By transition-state theory, at kT/h over the highest in free energy of the top and the two sides, with no tunnelling, diffusion or count of equivalent paths. Where two fragments meet, a constant is per site, and is to be multiplied by both coverages. The adsorbate's atoms vibrate harmonically on a rigid slab, with imaginary modes and those under 50 cm⁻¹ raised to that, which understates the entropy of what is loosely bound.", "°C": [200, 300, 400], "forward": {"rev-vdW-DF2_zero_point_change_to_the_top_eV": 0.03, "rev-vdW-DF2_prefactor_over_the_top_at_300_°C_per_s": "8.6e+12", "log10_rate_constant_per_s": {"rev-vdW-DF2": [7.6, 8.6, 9.3], "r²SCAN+rVV10": [7.4, 8.4, 9.1], "optB88-vdW": [8.1, 9.0, 9.6], "RPBE": [9.9, 10.5, 10.8], "range": [2.5, 2.1, 1.7], "range_without_RPBE": [0.7, 0.6, 0.5]}}, "backward": {"rev-vdW-DF2_zero_point_change_to_the_top_eV": -0.03, "rev-vdW-DF2_prefactor_over_the_top_at_300_°C_per_s": "1.7e+12", "log10_rate_constant_per_s": {"rev-vdW-DF2": [9.8, 10.2, 10.5], "r²SCAN+rVV10": [9.7, 10.1, 10.5], "optB88-vdW": [9.7, 10.2, 10.5], "RPBE": [8.6, 9.3, 9.7], "range": [1.2, 0.9, 0.8], "range_without_RPBE": [0.1, 0.1, 0.0]}}}, "in_rev-vdW-DF2": {"apart": {"MoH(EtCp)*": "Mo to 4 Mo; C to 1 Mo (×2); C to 3 Mo (×2); C to 2 Mo; H to 1 Mo", "MoH*": "Mo to 4 Mo; H to 2 Mo", "(EtCp)*": "C to 1 Mo; C to 2 Mo (×4)"}, "along_the_path": {"before": {"eV_against_the_top_on_the_structures_mesh": -0.31, "parting_Mo1–C12_Å": 2.49, "bonded": "Mo to 4 Mo; C to 2 Mo (×3); C to 1 Mo (×2); H to 2 Mo"}, "top": {"eV_against_the_top_on_the_structures_mesh": 0.0, "parting_Mo1–C12_Å": 3.32, "bonded": "Mo to 4 Mo; C to 2 Mo (×4); C to 1 Mo; H to 2 Mo"}, "after": {"eV_against_the_top_on_the_structures_mesh": -0.02, "parting_Mo1–C12_Å": 3.6, "bonded": "Mo to 4 Mo; C to 2 Mo (×4); C to 1 Mo; H to 2 Mo"}}, "at_the_top": {"bonds_to_the_slab_Å": {"Mo1–Mo(s)": [2.37, 2.44, 2.76, 2.94], "C9–Mo(s)": [2.33, 2.56], "C10–Mo(s)": [2.35, 2.47], "C12–Mo(s)": [2.41, 2.55], "C14–Mo(s)": [2.23], "C16–Mo(s)": [2.35, 2.51], "H18–Mo(s)": [2.0, 2.02]}, "own_bonds_Å": {"C2–C6": 1.53, "C6–C9": 1.53, "C9–C10": 1.51, "C10–C12": 1.48, "C12–C14": 1.45, "C9–C16": 1.49, "C14–C16": 1.45, "Mo1–H18": 1.95}, "bader_charge_e": -1.42, "bader_charges_e": {"Mo1": 0.04, "C2": 0.03, "C6": 0.05, "C9": -0.24, "C10": -0.28, "C12": -0.22, "C14": -0.19, "C16": -0.27}, "work_function_eV": {"clean": 4.84, "with_it": 3.84}, "d_band_centre_of_the_bonded_atoms_when_clean_eV": -0.21, "largest_move_of_a_slab_atom_Å": 0.21, "wavenumbers_cm-1": "10 70 88 91 121 124 163 199 211 222 257 305 334 400 533 562 610 645 660 696 726 756 768 834 858 879 916 923 964 990 1026 1028 1091 1097 1134 1194 1241 1260 1281 1301 1303 1353 1419 1442 1448 2892 2928 2940 2960 2985 3003 3008 3029 3112", "structure_Å": "Mo1 0.00 0.00 1.86; C2 -5.44 2.07 4.51; H3 -4.54 1.49 4.79; H4 -5.22 3.13 4.72; H5 -6.26 1.76 5.17; C6 -5.81 1.85 3.04; H7 -6.06 0.79 2.87; H8 -6.72 2.43 2.80; C9 -4.69 2.26 2.08; C10 -3.43 1.43 2.10; H11 -3.45 0.51 2.69; C12 -2.29 2.37 2.24; H13 -1.37 2.12 2.78; C14 -2.79 3.72 2.36; H15 -2.27 4.53 2.86; C16 -4.22 3.68 2.12; H17 -4.85 4.49 2.50; H18 0.44 -1.86 1.47; Mo(s) 1.86 -1.43 0.09; Mo(s) 0.93 1.18 0.02; Mo(s) -0.93 -1.39 0.08; Mo(s) -1.87 1.16 0.20; Mo(s) -4.53 1.18 0.03; Mo(s) -5.43 3.71 0.10; Mo(s) -2.68 3.75 0.13"}}, "doubts": ["Some of these results are doubtful; see the notes after them."], "notes_on_the_results": {"doubts": ["MoH(EtCp)* has a ring that lies on the slab, and holds its Mo by only one carbon, so it's well on the way to splitting.", "On a rigid slab the saddle has no imaginary mode, so its lowest one is left out of the rates."]}, "run_times": ["a search for a fragment's poses with the learned potential PET-MAD (82 atoms): 1,158 s on 16 vCPUs (Intel Xeon).", "a search for a step's saddles with the learned potential PET-MAD (82 atoms): 1,345 s on 16 vCPUs (AMD EPYC).", "rev-vdW-DF2 search for a saddle and its ends in our DFT code, with the learned potential PET-MAD choosing the steps, 2 runs (82 atoms): 1,136 to 1,640 s each on 16 vCPUs (Intel Xeon).", "rev-vdW-DF2 relaxation of a slab in our DFT code (64 atoms): 29 s on 16 vCPUs (AMD EPYC).", "rev-vdW-DF2 single point on a slab in our DFT code, with a search for lower electronic states, 3 runs (64 to 82 atoms): 20 to 627 s each on 16 vCPUs (AMD EPYC, Intel Xeon).", "r²SCAN+rVV10 single point on a slab in our DFT code, with a search for lower electronic states, 2 runs (64 to 82 atoms): 166 to 191 s each on 16 vCPUs (AMD EPYC).", "optB88-vdW single point on a slab in our DFT code, with a search for lower electronic states, 2 runs (64 to 82 atoms): 41 to 60 s each on 16 vCPUs (AMD EPYC).", "RPBE single point on a slab in our DFT code, with a search for lower electronic states, 2 runs (64 to 82 atoms): 45 to 67 s each on 16 vCPUs (AMD EPYC, Intel Xeon).", "searches for saddles and their ends with a learned potential, and not DFT (82 atoms): 26 s on one shared H100.", "rev-vdW-DF2 force constants of an adsorbate by finite differences in our DFT code, 3 runs (82 atoms): 598 to 1,100 s each on 16 vCPUs (AMD EPYC, Intel Xeon)."]}